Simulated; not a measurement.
{"formula": "La2ScPd4Si3", "space_group": "P-4m2", "property": "relaxed structure and formation energy", "method": {"name": "r²SCAN", "program": "dft", "known_error": "On alloys and other crystals with few anions or none in our tests, it missed measured formation enthalpies by 0.05 eV per atom and volumes by 1.5% on average. Its competing phases and elements may have used any of our builds. Put on one zero, their energies agreed within 0.13 meV per atom in nine of ten, but about one magnetic run in fifty ended in another state."}, "notes": ["A learned potential took the relaxation's first steps, and DFT finished it. No distortion of lower symmetry was looked for, except any that an order of spins or orbitals brings, so the crystal may be unstable against one.", "The hull is built from a list of measured and predicted phases of these elements, in the same method. Most of those were relaxed by a learned potential and then loosely by DFT, which in a few left the potential's cell as it was.", "In our tests the cohesive energies of 22 transition metals missed by 0.4 eV per atom on average, and a compound carries its elements' errors in proportion.", "The states at the Fermi level are averaged over about 0.1 eV.", "A label such as Pd1 counts that element's sites, in the structure's order.", "Our list of phases has no other structure of this formula, so none was compared."], "structure": {"cell": {"a": 4.294, "c": 10.462}, "sites": [["La", "2g", 0, 0.5, 0.2634], ["Sc", "1a", 0, 0, 0], ["Pd", "1c", 0.5, 0.5, 0.5], ["Pd", "1d", 0, 0, 0.5], ["Pd", "2g", 0, 0.5, 0.8551], ["Si", "1b", 0.5, 0.5, 0], ["Si", "2g", 0, 0.5, 0.6213]], "relaxed_in": "r²SCAN", "before_relaxation": {"source": "a calculated one from the Alexandria database", "space_group": "P-4m2", "cell": {"a": 4.322, "c": 10.434}, "sites": [["La", "2g", 0, 0.5, 0.2631], ["Sc", "1a", 0, 0, 0], ["Pd", "1c", 0.5, 0.5, 0.5], ["Pd", "1d", 0, 0, 0.5], ["Pd", "2g", 0, 0.5, 0.8551], ["Si", "1b", 0.5, 0.5, 0], ["Si", "2g", 0, 0.5, 0.6213]]}}, "values": {"formation_energy_eV_per_atom": -0.942, "energy_above_hull_meV_per_atom": 41, "cohesive_energy_eV_per_atom": 5.17, "band_gap_eV": 0.0, "states_at_fermi_level_per_eV_per_atom": 0.73, "unenhanced_sommerfeld_coefficient_mJ_per_K2_per_mol_of_atoms": 1.71, "density_g_per_cm3": 7.17, "volume_Å3_per_atom": 19.29, "magnetic_order": "none", "dimensions_of_bonding": 3, "is_polar": false, "nearest_neighbours_Å": {"Pd–Si": 2.45, "Sc–Pd": 2.63, "La–Si": 3.27}, "neighbours": {"La": "6 Si (4 at 3.27 and 2 at 3.49 Å), 8 Pd at 3.28 Å and 2 Sc at 3.49 Å [1 more Si at 3.74 Å]", "Sc": "4 Pd at 2.63 Å, 4 Si at 3.04 Å and 4 La at 3.49 Å [distorted cuboctahedron]", "Pd1 and Pd2": "4 Si at 2.49 Å, 4 Pd at 3.04 Å and 4 La at 3.28 Å", "Pd3": "3 Si (1 at 2.45 and 2 at 2.63 Å), 2 Sc at 2.63 Å and 4 La at 3.28 Å", "Si1": "4 Pd at 2.63 Å, 4 Sc at 3.04 Å and 4 La at 3.49 Å [distorted cuboctahedron]", "Si2": "5 Pd (1 at 2.45 and 4 at 2.49 Å) and 4 La at 3.27 Å [1 more La at 3.74 Å]"}, "shortest_distances_of_other_pairs_Å": {"Si–Si": 3.96}, "lowest_mixture_of_other_formulas": [{"formula": "LaPd2Si", "space_group": "Cmcm", "share_of_atoms": 0.4, "formation_energy_eV_per_atom": -0.954, "structure_is_from": "OQMD"}, {"formula": "LaPdSi", "space_group": "P2_1/c", "share_of_atoms": 0.3, "formation_energy_eV_per_atom": -0.994, "structure_is_from": "the Materials Project"}, {"formula": "ScPdSi", "space_group": "Pmmn", "share_of_atoms": 0.3, "formation_energy_eV_per_atom": -1.01, "structure_is_by_analogy": true}], "energy_above_that_mixture_meV_per_atom": 41}, "notes_on_the_results": {"notes": ["The formation energy is relative to double hcp La, hcp Sc (ferromagnetic in r²SCAN, unlike the real metal; the moments lower that metal by about 40 meV per Sc atom), fcc Pd (ferromagnetic in r²SCAN, unlike the real metal; the moments lower that metal by about 10 meV per Pd atom) and diamond Si.", "No lower state came from starting with parallel spins."]}, "run_times": {"relaxation_and_ground_state": ["The learned potential PET-MAD, first guess at the structure, which DFT may not use (10 atoms): 15 s on 4 vCPUs (AMD EPYC).", "r²SCAN single point, 5 runs (10 atoms): from 13 s (192 k-points, light settings) to 26 s (432 k-points) on 4 vCPUs (AMD EPYC), summing to 1.7 min.", "r²SCAN relaxation (10 atoms, 196 k-points, 5 steps): 19 s on 4 vCPUs (AMD EPYC).", "r²SCAN relaxation (10 atoms, 432 k-points, 4 steps): 16 s on 16 vCPUs (AMD EPYC).", "r²SCAN single point with band energies (10 atoms, 256 k-points, bands at 115 k-points): 16 s on 16 vCPUs (AMD EPYC).", "Together these used 18 vCPU-minutes."]}}